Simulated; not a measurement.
{"material": "amorphous Ta₆₅Al₂₇Zr₈ oxide", "nominal_atomic_percent": {"Al": 8.46, "O": 68.65, "Ta": 20.38, "Zr": 2.51}, "how_its_cells_were_made": "The learned potential PET-MAD-S 1.6 cooled 6 melts of about 100 atoms (starting temperature 4100 to 4300 K) at 91 to 95 K/ps, with its pressure corrected to DFT's, to 45% of their starting temperature, and then to 300 K in a few ps. VASP, in r²SCAN+rVV10 without spin, then relaxed each glass's atoms and volume at 0 K. Springs kept the hot anions from pairing. So fast a quench leaves more disorder than a real glass has, and the composition may really crystallise or unmix.", "cell": "Number 3 of 6. One cell's values scatter about the glass's.", "atoms_in_the_cell": {"Al": 8, "O": 68, "Ta": 20, "Zr": 3}, "structure": {"method": "A learned potential's quench, last relaxed in r²SCAN+rVV10 by our DFT code.", "cubic_cell_side_angstrom": 10.952, "positions_angstrom": {"Al": [[2.89, 1.95, 5.21], [8.93, 9.3, 3.82], [3.95, 5.01, 4.54], [5.84, 4.12, 8.8], [4.78, 1.14, 7.74], [10.11, 6.49, 2.21], [5.83, 2.88, 6.01], [5.11, 7.79, 1.56]], "O": [[3.67, 0.64, 1.18], [10.44, 2.72, 0.56], [8.81, 2.9, 9.35], [4.41, 1.72, 6.06], [10.74, 1.1, 2.99], [7.83, 0.17, 8.73], [3.75, 6.18, 5.92], [9.98, 7.2, 7.22], [5.99, 0.44, 3.12], [0.49, 7.65, 2.24], [3.17, 0.09, 7.81], [1.74, 8.07, 5.17], [3.14, 7.78, 10.04], [6.09, 0.96, 0.13], [10.25, 10.28, 7.85], [10.25, 10.11, 4.6], [5.88, 10.71, 7.18], [5.09, 3.96, 10.41], [7.76, 4.51, 0.46], [5.2, 2.95, 1.79], [1.56, 0.87, 5.68], [5.14, 6.51, 0.28], [2.05, 10.44, 9.92], [7.54, 9.74, 4.81], [5.87, 7.25, 4.89], [1.44, 3.73, 2.46], [10.12, 4.24, 7.22], [4.16, 1.64, 9.34], [6.87, 1.69, 5.28], [4.74, 5.54, 8.44], [8.96, 7.54, 3.63], [10.47, 5.42, 3.57], [5.9, 2.68, 7.79], [1.47, 8.45, 7.94], [6.54, 7.15, 2.29], [8.05, 1.46, 1.69], [0.43, 4.21, 9.64], [3.27, 1.36, 3.62], [9.97, 10.73, 0.18], [9.54, 1.41, 6.27], [3.84, 8.1, 7.39], [9.19, 5.8, 9.33], [9.03, 7.29, 1.04], [5.24, 9.55, 1.69], [2.17, 5.82, 8.41], [2.2, 2.89, 7.78], [7.21, 9.49, 10.9], [2.58, 5.14, 0.22], [4.72, 5.24, 3.01], [10.82, 8.43, 10.27], [0.32, 1.5, 8.91], [1.14, 5.45, 6.15], [5.46, 4.5, 5.57], [3.49, 7.63, 2.12], [2.79, 3.68, 4.91], [2.25, 9.75, 3.1], [10.61, 5.19, 0.92], [6.65, 8.05, 7.7], [7.44, 4.86, 3.14], [2.31, 5.92, 3.79], [0.15, 2.92, 4.79], [4.55, 10.07, 4.65], [8.51, 9.86, 2.13], [4.98, 9.64, 9.43], [8.62, 8.61, 9.23], [2.28, 2.42, 10.82], [7.1, 5.08, 7.98], [7.89, 6.03, 5.83]], "Ta": [[2.27, 7.08, 6.64], [1.2, 3.92, 0.66], [3.82, 10.72, 2.95], [9.3, 4.32, 10.5], [9.13, 8.9, 0.19], [6.81, 9.55, 8.81], [10.82, 0.93, 4.97], [8.89, 5.63, 7.42], [9.81, 1.17, 1.41], [6.77, 10.81, 1.51], [1.08, 4.33, 7.88], [2.03, 7.8, 3.22], [0.96, 4.49, 4.25], [6.17, 10.9, 5.21], [3.23, 9.31, 8.78], [3.74, 6.04, 10.0], [2.12, 1.23, 9.21], [10.51, 8.61, 8.42], [7.34, 6.53, 3.91], [4.54, 2.05, 0.32]], "Zr": [[5.98, 4.82, 1.62], [5.76, 6.45, 6.69], [9.39, 1.27, 8.22]]}}, "density": {"method": "The volume that VASP's r²SCAN+rVV10 gave after the learned potential's quench.", "known_error": "It was 4% from the measured density (root mean square) in 45 oxide glasses and dense films.", "g_per_cm3": 6.57}, "thermal_conductivity": {"method": "Calculated by the harmonic theory of Allen and Feldman, in r²SCAN+rVV10 without spin, by our plane-wave PAW DFT code. That relaxed the cell's atoms again at its volume, to 0.003 eV/Å, and found its force constants by perturbation theory, at 500 eV and Γ. They were interpolated to 4×4×4 wavevectors, with the long-ranged forces of the Born charges. A mode's diffusivity sums its couplings to the others by the heat flux, and we gave that sum's delta function a Gaussian's standard deviation of 1.2 meV, which is four spacings of the lower half of the modes. The modes have Bose–Einstein statistics, and the structure is frozen at every temperature. Anharmonicity, the long free paths of sound waves, any electrons' heat and a film's interfaces are left out.", "known_error": "It usually reads low, and it failed its check on films. For about 55 bulk oxide glasses at room temperature, it gave a median 0.8 of the measured value, and 0.65 to 1.1 for eight in ten. About a quarter of those were measured as diffusivities, which we multiplied by our own heat capacities. For 19 oxide and nitride films the median was 0.8 too, but that range was 0.5 to 1.6, and it predicted the changes between one laboratory's films no better than assuming none. In–Zn and In–Ga–Zn oxides read 0.45 to 0.75, and no oxide of Hf or Zr could be checked. Other temperatures are nearly unchecked, and the cold values can be much lower still, as Si₃N₄'s was at 100 K.", "at_300_k_w_per_m_k": 0.69, "along_x_y_and_z_at_300_k_w_per_m_k": [0.703, 0.689, 0.677], "by_temperature_w_per_m_k": {"100 K": 0.346, "150 K": 0.472, "200 K": 0.565, "250 K": 0.636, "300 K": 0.69, "400 K": 0.763, "500 K": 0.807, "600 K": 0.834}}, "dielectric_response": {"method": "Perturbation theory in r²SCAN+rVV10 by our DFT code, on a shifted 2×2×2 mesh, with the ions' part from the harmonic modes at Γ. One soft mode can dominate that part in a cell.", "known_error": "These weren't themselves checked against measurements. In 356 oxide cells both constants were a median 2% above those of a method in VASP, whose static constant erred by about 25% against measured oxides. That one was 1.6 to 1.8 times too high for five of nine films with much La or Zr, and only 0.4 to 0.6 of the four highest measured constants, those of Nb₂O₅, SrTa₂O₆, LaLuO₃ and a bismuth borate.", "electronic_dielectric_constant": 3.91, "static_dielectric_constant": 17.1, "mean_born_charges_e": {"Al": 3.16, "O": -2.29, "Ta": 5.69, "Zr": 5.52}}, "run_times": ["r²SCAN+rVV10 relaxation, perturbation theory with a field and Allen–Feldman sums in our DFT code (99 atoms): 543 s on 16 vCPUs (AMD EPYC)."]}